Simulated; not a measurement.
{"formula": "CrUO4", "space_group": "Pbcn", "property": "magnetic ground state among collinear orders", "method": {"name": "r²SCAN+U (U = 1 eV on Cr and 1 eV on uranium)", "program": "dft", "known_error": "On oxides and halides with a U in our tests, it told rightly whether a magnet has a net moment or is an antiferromagnet in 158 of 184, missed measured ordered moments by 0.3 μB on average, and gave an order to 10 of 11 that really have none."}, "notes": ["The moments are spins alone, and a site's is that within a sphere whose radius is about 0.4 of its atom's shortest bond.", "A label such as O1 counts that element's sites, in the structure's order.", "The values with spin–orbit coupling rest on a further run, with no atom moved and the spins started along c. All the others leave it out.", "The moments on uranium are the spins alone, without the orbital moment, which opposes the spin and is usually as large or larger. The real moments on uranium, and their order, may be quite different, or they may vanish.", "In our tests on oxides, the gap in r²SCAN with a U missed measured ones by 0.5 eV on average, and was about as often too wide as too narrow.", "With spin–orbit coupling a gap in r²SCAN+U is usually too narrow, so it needn't be nearer the real one than the gap without."], "caution": "Some of these results are doubtful; see the notes after them.", "structure": {"cell": {"a": 4.874, "b": 11.837, "c": 5.095}, "sites": [["Cr", "4c", 0, 0.0633, 0.25], ["U", "4c", 0, 0.3328, 0.25], ["O", "8d", 0.2207, 0.1886, 0.0955], ["O", "8d", 0.2747, 0.4483, 0.0705]], "relaxed_in": "r²SCAN+U (U = 1 eV on Cr and 1 eV on uranium)", "starting_structure": "a measured one from the Crystallography Open Database"}, "values": {"magnetic_order": "ferromagnetic", "kind_of_order_is_decided_in_this_method": true, "net_moment_μB_per_formula_unit": 4.0, "magnetisation_T": 0.63, "site_moments_μB": {"Cr": 2.39, "U": 0.98, "O1": -0.05}, "with_spin_orbit": {"sizes_of_spin_moments_μB": {"Cr": 2.39, "U": 0.9}, "net_spin_moment_μB_per_formula_unit": 3.93}, "without_it_on_the_same_k_points": {"sizes_of_spin_moments_μB": {"Cr": 2.39, "U": 0.98}, "net_spin_moment_μB_per_formula_unit": 4.0}, "list_of_orders": [{"order": "parallel spins", "energy_meV_per_magnetic_atom": 0}, {"order": "spins opposed in none of the Cr–Cr pairs at 2.96 Å, all of the Cr–U pairs at 3.19 Å, none at 3.73 Å and all of the U–U pairs at 4.03 Å", "energy_meV_per_magnetic_atom": 4.5}, {"order": "spins opposed in half of the Cr–Cr pairs at 2.96 Å, half of the Cr–U pairs at 3.19 Å, none at 3.73 Å and half of the U–U pairs at 4.03 Å", "energy_meV_per_magnetic_atom": 5.8}, {"order": "spins opposed in all of the Cr–Cr pairs at 2.96 Å, none of the Cr–U pairs at 3.19 Å, none at 3.73 Å and none of the U–U pairs at 4.03 Å", "energy_meV_per_magnetic_atom": 7.6}]}, "measured": ["Measured: ordered moment 2.4 μB (for Cr)."], "ground_state": {"method": "r²SCAN+U", "program": "dft", "energy_above_hull_meV_per_atom": 0}, "notes_on_the_results": {"notes": ["By their coarse meshes of k-points, the list's energies can be several meV off.", "This is the lowest state found from 57 collinear starts. The list's distances and energies, per Cr or U atom, are from rougher runs with fewer k-points, on the structure relaxed from parallel spins. With the full k-points, and relaxed only where that promised a gain, the best other state lies 4.5 meV per Cr or U atom higher. The list leaves out further states, from +6.6 up.", "The electrons with a U may settle in several states, and this is the lowest that a search found in this cell."]}}